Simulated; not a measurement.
{"formula": "Ag5IF4", "space_group": "C2/m", "property": "effective masses", "method": {"name": "r²SCAN without spin–orbit coupling or phonons, as the bare bands' conductivity masses, averaged over each edge's carriers at 300 K", "program": "The DFT code and BoltzTraP2 26.3.1"}, "notes": ["A carrier's mass is the harmonic mean over directions.", "The distance to the next band is the least at one k-point, among the states within 0.1 eV of the edge.", "Spin–orbit coupling on its heavy atoms can change the masses markedly.", "Coordinates of k are in the reciprocal axes of the conventional cell.", "The remaining notes are on the crystal's structure and ground state.", "r²SCAN puts Cu's and Ag's filled d levels too high, so such a compound's gap is typically 1 to 2 eV too narrow, and can close."], "caution": "Some of these results are doubtful; see the notes after them.", "structure": {"cell": {"a": 9.719, "b": 4.046, "c": 9.72, "beta": 119.98}, "sites": [["Ag", "2a", 0, 0, 0], ["Ag", "4i", 0.2094, 0, 0.8373], ["Ag", "4i", 0.3594, 0, 0.626], ["I", "2c", 0, 0, 0.5], ["F", "4i", 0.173, 0, 0.2561], ["F", "4i", 0.3985, 0, 0.1086]], "relaxed_in": "r²SCAN", "starting_structure": "a calculated one from the Alexandria database"}, "values": {"electron_mass_mₑ": 0.28, "electron_masses_by_direction_mₑ": {"at 7° from the normal to the bc plane": 0.23, "along b": 0.3, "at 7° from c": 0.31}, "electron_density_of_states_mass_mₑ": 0.27, "effective_density_of_conduction_states_at_300_K_per_cm3": 3.5e+18, "conduction_bottom_at": "Γ", "distance_to_the_next_conduction_band_eV": 2.0, "hole_mass_mₑ": 0.9, "hole_masses_by_direction_mₑ": {"along b": 0.33, "at 16° from a": 4.0, "at 16° from the normal to the ab plane": 12}, "hole_density_of_states_mass_mₑ": 2.3, "effective_density_of_valence_states_at_300_K_per_cm3": 8.6e+19, "valence_top_at": "zone-boundary point k = (0, 0, 0.5)", "distance_to_the_next_valence_band_eV": 0.09}, "ground_state": {"method": "r²SCAN", "program": "dft", "energy_above_hull_meV_per_atom": 10, "magnetic_order": "none"}, "notes_on_the_results": {"notes": ["The gap of these bands, 0.45 eV, is well under HSE06's with spin–orbit coupling, 1.11, so a light band's mass is probably too light."], "on_the_method": {"known_error": "These bands' gap is far from HSE06's, which our tests don't cover, and a light band's mass can then be off by a factor of two or more."}}, "run_times": {"this_property": ["r²SCAN single point with band energies (10 atoms, 128 k-points, bands at 86 k-points): 20 s on 4 vCPUs (Intel Xeon).", "r²SCAN single point with band energies, 4 runs (10 atoms, 128 k-points): from 7 s (bands at 252 k-points) to 17 s (bands at 286 k-points) on 16 vCPUs (AMD EPYC), summing to 47 s.", "BoltzTraP2, band interpolation and Boltzmann transport (10 atoms, 3 bands, 592 irreducible k-points): 6 s on 4 vCPUs (AMD EPYC).", "Together these used 14 vCPU-minutes."]}}